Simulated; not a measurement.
{"formula": "C12H16OSi", "space_group": "P2_1", "property": "band gap", "method": {"name": "HSE06, without phonons or spin–orbit coupling, but for the values that name the coupling", "program": "dft", "known_error": ""}, "notes": ["Coordinates of k are in the reciprocal axes of the conventional cell."], "values": {"band_gap_eV": 3.93, "gap_type": "direct", "valence_top_at": "Γ", "conduction_bottom_at": "Γ", "least_direct_gap_eV": 3.93, "band_gap_with_spin_orbit_eV": 3.93}, "structure": {"cell": {"a": 5.914, "b": 7.327, "c": 12.732, "beta": 101.99}, "sites": [["H", "2a", -0.0026, 0, 0.12], ["H", "2a", -0.0069, 0.4492, 0.6976], ["H", "2a", -0.021, 0.7503, 0.6471], ["H", "2a", 0.0012, 0.8832, 0.5338], ["H", "2a", 0.1129, 0.6588, 0.5458], ["H", "2a", 0.1877, 0.3333, 0.0291], ["H", "2a", 0.1744, 0.226, 0.6159], ["H", "2a", 0.2774, 0.2359, 0.2182], ["H", "2a", 0.3157, 0.5465, 0.402], ["H", "2a", 0.3557, 0.0343, 0.0238], ["H", "2a", 0.2966, 0.6802, 0.2223], ["H", "2a", 0.2883, 0.7233, 0.0197], ["H", "2a", 0.4333, 0.3755, 0.4954], ["H", "2a", 0.4212, 0.071, 0.3105], ["H", "2a", 0.4092, 0.0763, 0.5127], ["H", "2a", 0.4636, 0.6303, 0.8013], ["Si", "2a", 0.3777, 0.8692, 0.6622], ["C", "2a", 0.0937, 0.3776, 0.8638], ["C", "2a", 0.0888, 0.3467, 0.7505], ["C", "2a", 0.0897, 0.7821, 0.5908], ["C", "2a", 0.1994, 0.2818, 0.9505], ["C", "2a", 0.1917, 0.2159, 0.7024], ["C", "2a", 0.2341, -0.0019, 0.8516], ["C", "2a", 0.3428, 0.1106, 0.9492], ["C", "2a", 0.3392, 0.0604, 0.7584], ["C", "2a", 0.4349, 0.6421, 0.1826], ["C", "2a", 0.4468, 0.185, 0.2588], ["C", "2a", 0.4756, 0.4767, 0.4395], ["C", "2a", 0.4305, 0.6656, 0.0778], ["O", "2a", 0.0885, 0.8809, 0.8489]], "relaxed_in": "r²SCAN+rVV10", "starting_structure": "a measured one from the Crystallography Open Database"}, "ground_state": {"method": "r²SCAN+rVV10", "program": "dft", "energy_above_hull_meV_per_atom": 248, "band_gap_eV": 2.95, "magnetic_order": "none"}, "notes_on_the_results": {"notes": ["The valence bands are as high at the zone-boundary point k = (0, 0, 0.5), to within 0.01 eV.", "Spin–orbit coupling doesn't change the gap in r²SCAN on this structure, and so is taken not to change HSE06's.", "The remaining notes are on the crystal's structure and ground state.", "Its volume ends 7% smaller than in the measured structure from which it began. The calculation leaves out thermal and zero-point expansion."]}, "run_times": {"this_property": ["HSE06 single point with band energies (60 atoms, 24 k-points, bands at 4 k-points): 26 s on 32 vCPUs (AMD EPYC).", "r²SCAN single point, 2 runs (60 atoms): 13 s (24 k-points) and 21 s (72 k-points) on 16 vCPUs (Intel Xeon).", "r²SCAN single point with band energies, 2 runs (60 atoms, 24 k-points): 20 s (bands at 13 k-points) and 28 s (bands at 54 k-points) on 16 vCPUs (Intel Xeon).", "r²SCAN+SOC single point with band energies (60 atoms, 24 k-points, with a search for the band edges over many further k-points): 2.6 min on 16 vCPUs (Intel Xeon).", "Together these used 77 vCPU-minutes.", "Of these, the runs added for a study of the band edges with spin–orbit coupling (methods run: r²SCAN, r²SCAN+SOC) used 63 vCPU-minutes.", "A calculation may also rest on runs that weren't added for it."]}}